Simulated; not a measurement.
{"formula": "Li2CoSiO4", "space_group": "Pmn2_1", "property": "magnetic ground state among collinear orders", "method": {"name": "r²SCAN+U (U = 2.3 eV on Co)", "program": "dft", "known_error": "On oxides and halides with a U in our tests, it told rightly whether a magnet has a net moment or is an antiferromagnet in 158 of 184, missed measured ordered moments by 0.3 μB on average, and gave an order to 10 of 11 that really have none. Its competing phases and elements may have used any of our builds. Put on one zero, their energies agreed within 0.13 meV per atom in nine of ten, but about one magnetic run in fifty ended in another state."}, "notes": ["The moments are spins alone, and a site's is that within a sphere whose radius is about 0.4 of its atom's shortest bond.", "A label such as O1 counts that element's sites, in the structure's order.", "In our tests on oxides, the gap in r²SCAN with a U missed measured ones by 0.5 eV on average, and was about as often too wide as too narrow."], "caution": "Some of these results are doubtful; see the notes after them.", "structure": {"cell": {"a": 6.137, "b": 5.371, "c": 4.922}, "sites": [["Li", "4b", 0.2483, 0.1668, 0], ["Co", "2a", 0, 0.3389, 0.499], ["Si", "2a", 0, 0.6741, 0.9926], ["O", "2a", 0, 0.3827, 0.0942], ["O", "2a", 0, 0.6767, 0.6602], ["O", "4b", 0.2179, 0.8188, 0.1028]], "relaxed_in": "r²SCAN+U (U = 2.3 eV on Co)", "starting_structure": "a calculated one from the Materials Project"}, "values": {"magnetic_order": "antiferromagnetic", "kind_of_order_is_decided_in_this_method": true, "net_moment_μB_per_formula_unit": 0.0, "site_moments_μB": {"Co": [2.51, -2.51], "O1": [0.03, -0.03], "O2": [0.04, -0.04], "O3": [0.03, -0.03]}, "list_of_orders": [{"order": "the ground state's order (spins opposed in half of the Co–Co pairs at 4.30 Å, all at 4.92 Å, 1/3 at 5.36 Å and all at 6.14 Å)", "energy_meV_per_magnetic_atom": -5.2}, {"order": "spins opposed in half of the Co–Co pairs at 4.30 Å, all at 4.92 Å, 2/3 at 5.36 Å and all at 6.14 Å", "energy_meV_per_magnetic_atom": -5.1}, {"order": "spins opposed in half of the Co–Co pairs at 4.30 Å, all at 4.92 Å, 1/3 at 5.36 Å and none at 6.14 Å", "energy_meV_per_magnetic_atom": -3.7}, {"order": "spins opposed in half of the Co–Co pairs at 4.30 Å, all at 4.92 Å, 2/3 at 5.36 Å and none at 6.14 Å", "energy_meV_per_magnetic_atom": -3.6}, {"order": "spins opposed in all of the Co–Co pairs at 4.30 Å, none at 4.92 Å, 2/3 at 5.36 Å and none at 6.14 Å", "energy_meV_per_magnetic_atom": -0.2}, {"order": "parallel spins", "energy_meV_per_magnetic_atom": 0}]}, "ground_state": {"method": "r²SCAN+U", "program": "dft", "energy_above_hull_meV_per_atom": 0}, "notes_on_the_results": {"notes": ["By their coarse meshes of k-points, the list's energies can be several meV off.", "Spins are opposed in half of the Co–Co pairs at 4.30 Å and in all at 4.92 Å. The spins form alternating (101) layers, 3.8 Å apart.", "This is the lowest state found from 11 collinear starts. The list's distances and energies, per Co, are from rougher runs with fewer k-points, on the structure relaxed from parallel spins. With the full k-points, and relaxed only where that promised a gain, this state lies 5.2 meV per Co below parallel spins. Relaxing this order promised next to no gain, so its structure is the one to which the parallel start relaxed. The list leaves out further states, from −1.6 up.", "The electrons with a U may settle in several states, and this is the lowest that a search found in this cell."]}}